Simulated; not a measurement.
{"formula": "Nd3Ir", "space_group": "Pnma", "property": "relaxed structure and formation energy", "method": {"name": "r²SCAN", "program": "our DFT code", "known_error": "On compounds of trivalent lanthanides with 4f in the core in our tests, it missed measured volumes by 1.5% and five formation enthalpies by 0.1 eV per atom on average. Its competing phases and elements may have used one too. Put on one zero, their energies agreed within 0.13 meV per atom in nine of ten, but about one magnetic run in fifty ended in another state."}, "notes": ["A learned potential took the relaxation's first steps, and DFT finished it. No distortion of lower symmetry was looked for, except any that an order of spins or orbitals brings, so the crystal may be unstable against one.", "The values with spin–orbit coupling rest on a further run, with no atom moved and the spins started along c. All the others leave it out. The coupling's change in the states at the Fermi level is from a coarse mesh of k-points, which in our tests left it up to 0.06 per eV per atom off.", "The hull is built from a list of measured and predicted phases of these elements, in the same method. Most of those were relaxed by a learned potential and then loosely by DFT, which in a few left the potential's cell as it was.", "The states at the Fermi level are averaged over about 0.1 eV.", "A label such as Nd1 counts that element's sites, in the structure's order.", "The formation energy is relative to double hcp Nd and fcc Ir.", "Our list of phases has no other structure of this formula, so none was compared.", "Nd is calculated as trivalent, with its 4f electrons held in the core, so their moment and levels are left out. Its PAW file is pslibrary's, regenerated with an added f projector that was set by agreement with VASP.", "Holding 4f in the core leaves false steps in formation energy from one lanthanide to the next. The energy above the hull mostly cancels these steps. A frozen 4f shell overstates the lanthanides' contraction.", "Its values with spin–orbit coupling are our DFT code's without it, plus the changes that VASP finds in r²SCAN, since our DFT code can't add it with our PAW files that hold 4f electrons in the core."], "caution": "Some of these results are doubtful; see the notes after them.", "structure": {"cell": {"a": 7.347, "b": 9.898, "c": 6.578}, "sites": [["Nd", "4c", 0.0389, 0.25, 0.1435], ["Nd", "8d", 0.1706, 0.0665, 0.6757], ["Ir", "4c", 0.3804, 0.25, 0.9414]], "relaxed_in": "r²SCAN", "before_relaxation": {"source": "a calculated one from the Materials Project", "space_group": "Pnma", "cell": {"a": 7.355, "b": 9.901, "c": 6.579}, "sites": [["Nd", "4c", 0.0401, 0.25, 0.1432], ["Nd", "8d", 0.1694, 0.0659, 0.6758], ["Ir", "4c", 0.3801, 0.25, 0.9403]]}}, "values": {"formation_energy_eV_per_atom": -0.502, "energy_above_hull_meV_per_atom": 1, "band_gap_eV": 0.0, "states_at_fermi_level_per_eV_per_atom": 1.0, "unenhanced_sommerfeld_coefficient_mJ_per_K2_per_mol_of_atoms": 2.37, "density_g_per_cm3": 8.68, "volume_Å3_per_atom": 29.89, "magnetic_order_without_4f_moments": "ferromagnetic", "kind_of_order_is_decided_in_this_method": false, "net_moment_without_4f_moments_μB_per_formula_unit": 0.36, "formation_energy_with_spin_orbit_eV_per_atom": -0.51, "band_gap_with_spin_orbit_eV": 0.0, "states_at_fermi_level_with_spin_orbit_per_eV_per_atom": 0.92, "dimensions_of_bonding": 3, "is_polar": false, "nearest_neighbours_Å": {"Nd–Ir": 2.84}, "neighbours": {"Nd1": "2 Ir at 2.84 and 2.97 Å (141° apart) and 10 Nd at 3.69 to 3.93 Å", "Nd2": "3 Ir (1 at 2.90, 1 at 2.95 and 1 at 3.51 Å, the nearest two 99° apart) and 10 Nd at 3.63 to 3.88 Å", "Ir": "8 Nd (6 at 2.84 to 2.97 and 2 at 3.51 Å)"}, "lowest_mixture_of_other_formulas": [{"formula": "Nd5Ir2", "space_group": "C2/c", "share_of_atoms": 0.875, "formation_energy_eV_per_atom": -0.575, "structure_is_from": "the Materials Project"}, {"formula": "Nd", "share_of_atoms": 0.125}], "energy_above_that_mixture_meV_per_atom": 1}, "notes_on_the_results": {"notes": ["Its only moments lie outside the 4f shells of Nd. The real crystal's order would be set by the 4f moments, which are left out.", "The relaxed crystal is itself among the listed phases, one from the Materials Project, and the Materials Project or the COD lists a sample in its space group.", "The magnetic order is undecided, since the lowest states are too close to rank with confidence. DFT often gives a metal weak moments, outside its 4f shells, that the real one lacks, so this one's may not be real. In the real crystal, ordered 4f spins can induce such weak moments, and set their order."]}, "run_times": {"relaxation_and_ground_state": ["The learned potential PET-OMat, first guess at the structure, which DFT may not use (16 atoms): 8 s on 4 vCPUs (Intel Xeon).", "Our DFT code, r²SCAN single point, 2 runs (16 atoms): 19 s (72 k-points, light settings) and 74 s (24 k-points, spin-polarised) on 4 vCPUs (AMD EPYC).", "Our DFT code, r²SCAN single point, 10 runs (16 atoms): from 20 s to 2.0 min (both of those: 72 k-points, spin-polarised, light settings) on 16 vCPUs (AMD EPYC), summing to 7.0 min.", "Our DFT code, r²SCAN relaxation (16 atoms, 90 k-points, spin-polarised, 6 steps): 92 s on 16 vCPUs (AMD EPYC).", "Our DFT code, r²SCAN single point with band energies (16 atoms, 200 k-points, bands at 110 k-points, spin-polarised): 90 s on 16 vCPUs (AMD EPYC)."]}}